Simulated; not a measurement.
{"series": "Capture at the (+1/0) level of Sn_Si in α-quartz SiO₂, alone and with a neighbouring defect", "what_changes": "the neighbour", "about": "These values are gathered from the members' own records, and the series may have further members that aren't given here. A pair of members is compared in the methods that have both. The methods disagree on it if two put it in opposite orders, each by more than any stated margin, and it's otherwise too close to tell if one is within that margin. Signs are counted likewise. A percentage is null where the mean size is within the margin. Agreement between methods doesn't show that they're right.", "quantities": [{"quantity": "the level above the valence band, in eV", "methods_and_checks": ["DFT, in supercells of 120 to 224 sites, with the screened hybrid HSE06, r²SCAN with 1/ε∞ of exact exchange (DD-r²SCAN), the middle-range hybrid HISS and plain r²SCAN. Each has its own band edges and its own curves, along the line between the two charges' minima. A small v is a vacancy. HSE06's levels passed their lab check, missing 55 measured ones, mostly in Si, Ge and GaN, by 0.13 eV on average (10% of the gap), while HISS's and r²SCAN's failed it. HSE06's differences within a host missed by 0.14 eV, nearly their own mean size, its only three in oxides were about 0.4 eV too shallow, and no gate oxide or silicon nitride was checked."], "members": [{"member": "Sn_Si–v_O", "note": "+1 is never the stable charge. Its own record has further notes.", "DD-r²SCAN": 3.54, "HISS": 2.47, "r²SCAN": 1.04}, {"member": "Sn_Si–H_i", "note": "Its own record has further notes.", "HISS": 5.11, "r²SCAN": 3.32}, {"member": "Sn_Si–Li_i", "note": "Its own record has further notes.", "DD-r²SCAN": 6.56, "HISS": 5.67, "r²SCAN": 3.83}, {"member": "B_Si–Sn_Si", "note": "Its own record has further notes. It's outside the gap in r²SCAN. The search for starts, in HSE06 or r²SCAN, met a state well under its own lowest B_Si–Sn_Si(+1), at this charge or another, in which the host had rearranged further or another defect had formed. That state wasn't taken as a start.", "DD-r²SCAN": 1.85, "HISS": 0.71}, {"member": "N_O–Sn_Si", "note": "Its own record has further notes. The search for starts, in HSE06 or r²SCAN, met a state well under its own lowest N_O–Sn_Si(+1), at this charge or another, in which the host had rearranged further or another defect had formed. That state wasn't taken as a start.", "DD-r²SCAN": 2.98, "HISS": 1.91, "r²SCAN": 0.4}, {"member": "F_O–Sn_Si", "note": "Its own record has further notes. In F_O–Sn_Si(+1), Sn has left its site. In F_O–Sn_Si(0), Sn has left its site.", "DD-r²SCAN": 5.42, "HISS": 4.56, "r²SCAN": 2.87}, {"member": "Sn_Si–F_i", "note": "Its own record has further notes. It's outside the gap in r²SCAN. The search for starts, in HSE06 or r²SCAN, met a state well under its own lowest Sn_Si–F_i(+1), at this charge or another, in which the host had rearranged further or another defect had formed. That state wasn't taken as a start.", "DD-r²SCAN": 2.19, "HISS": 1.43, "r²SCAN": -0.27}, {"member": "Sn_Si–Na_i", "note": "Its own record has further notes.", "DD-r²SCAN": 6.66, "HISS": 5.77, "r²SCAN": 3.92}, {"member": "Mg_Si–Sn_Si", "note": "Its own record has further notes. In Mg_Si–Sn_Si(+1), Mg has left its site. In Mg_Si–Sn_Si(0), Mg has left its site. Its +1 is a form that was reached from a neighbouring charge, 1.53 eV (20% of the gap) under the search's, and other members may have such a form uncounted. The search for starts, in HSE06 or r²SCAN, met a state well under its own lowest Mg_Si–Sn_Si(+1), at this charge or another, in which the host had rearranged further or another defect had formed. That state wasn't taken as a start.", "DD-r²SCAN": 3.22, "HISS": 2.18, "r²SCAN": 0.78}, {"member": "Al_Si–Sn_Si", "note": "Its own record has further notes. It's outside the gap in r²SCAN.", "DD-r²SCAN": 1.88, "HISS": 0.75}, {"member": "P_Si–Sn_Si", "note": "Its own record has further notes.", "DD-r²SCAN": 6.66, "HISS": 5.75, "r²SCAN": 3.89}, {"member": "S_O–Sn_Si", "note": "Its own record has further notes.", "DD-r²SCAN": 2.96, "r²SCAN": 0.61}, {"member": "Sn_Si–Cu_i", "note": "0 is never the stable charge. Its own record has further notes.", "r²SCAN": 3.8}, {"member": "Ga_Si–Sn_Si", "note": "Its own record has further notes. The search for starts, in HSE06 or r²SCAN, met a state well under its own lowest Ga_Si–Sn_Si(+1), at this charge or another, in which the host had rearranged further or another defect had formed. That state wasn't taken as a start.", "DD-r²SCAN": 1.83, "HISS": 0.7}, {"member": "As_Si–Sn_Si", "note": "0 is never the stable charge. Its own record has further notes.", "DD-r²SCAN": 6.19, "HISS": 5.25, "r²SCAN": 3.33}, {"member": "Sn_Si–Zr_Si", "note": "Its own record has further notes. In Sn_Si–Zr_Si(+1), Zr has left its site. It's outside the gap in r²SCAN.", "DD-r²SCAN": 2.31, "HISS": 1.19, "r²SCAN": -0.23}, {"member": "Hf_Si–Sn_Si", "note": "Its own record has further notes. In Hf_Si–Sn_Si(+1), Hf has left its site. It's outside the gap in r²SCAN.", "DD-r²SCAN": 2.17, "HISS": 1.06}]}, {"quantity": "the mean of the two charges' relaxation energies, in eV", "methods_and_checks": ["DFT, in supercells of 120 to 224 sites, with the screened hybrid HSE06, r²SCAN with 1/ε∞ of exact exchange (DD-r²SCAN), the middle-range hybrid HISS and plain r²SCAN. Each has its own band edges and its own curves, along the line between the two charges' minima. A small v is a vacancy. These missed their lab check: 20 in HSE06, mostly in GaN, were too large by 0.17 eV on average (53% of their mean), as an offset and not a factor, though changes within a host were good to 28%."], "members": [{"member": "Sn_Si–v_O", "note": "+1 is never the stable charge. Its own record has further notes. r²SCAN's rests on an extended curve.", "DD-r²SCAN": 2.53, "HISS": 2.47, "r²SCAN": 2.02}, {"member": "Sn_Si–H_i", "note": "Its own record has further notes.", "HISS": 2.25, "r²SCAN": 1.88}, {"member": "Sn_Si–Li_i", "note": "Its own record has further notes.", "DD-r²SCAN": 2.12, "HISS": 2.06, "r²SCAN": 1.76}, {"member": "B_Si–Sn_Si", "note": "Its own record has further notes. HSE06's, HISS's and r²SCAN's rest on an extended curve.", "DD-r²SCAN": 1.87, "HISS": 1.9}, {"member": "N_O–Sn_Si", "note": "Its own record has further notes. In r²SCAN the relaxation energy of N_O–Sn_Si(+1) is from a calculated point that the curves leave out, where the carrier has partly spread.", "HISS": 1.78}, {"member": "F_O–Sn_Si", "note": "Its own record has further notes. In F_O–Sn_Si(+1), Sn has left its site. In F_O–Sn_Si(0), Sn has left its site.", "DD-r²SCAN": 2.28, "HISS": 2.21, "r²SCAN": 1.83}, {"member": "Sn_Si–F_i", "note": "Its own record has further notes. HSE06's and HISS's rest on an extended curve. In r²SCAN the relaxation energy of Sn_Si–F_i(+1) is from a calculated point that the curves leave out, where the carrier has partly spread.", "DD-r²SCAN": 4.63, "HISS": 4.41}, {"member": "Sn_Si–Na_i", "note": "Its own record has further notes.", "DD-r²SCAN": 2.4, "r²SCAN": 2.01}, {"member": "Mg_Si–Sn_Si", "note": "Its own record has further notes. In Mg_Si–Sn_Si(+1), Mg has left its site. In Mg_Si–Sn_Si(0), Mg has left its site. Its +1 is a form that was reached from a neighbouring charge, 1.53 eV (20% of the gap) under the search's, and other members may have such a form uncounted. r²SCAN's rests on an extended curve.", "DD-r²SCAN": 2.07, "HISS": 2.01, "r²SCAN": 1.44}, {"member": "Al_Si–Sn_Si", "note": "Its own record has further notes. HSE06's, HISS's and r²SCAN's rest on an extended curve.", "DD-r²SCAN": 1.66, "HISS": 1.55, "r²SCAN": 0.42}, {"member": "P_Si–Sn_Si", "note": "Its own record has further notes.", "DD-r²SCAN": 2.2, "HISS": 2.14, "r²SCAN": 1.82}, {"member": "S_O–Sn_Si", "note": "Its own record has further notes. r²SCAN's rests on an extended curve.", "DD-r²SCAN": 1.24, "HISS": 1.21, "r²SCAN": 1.0}, {"member": "Sn_Si–Cu_i", "note": "0 is never the stable charge. Its own record has further notes.", "r²SCAN": 1.66}, {"member": "Ga_Si–Sn_Si", "note": "Its own record has further notes. HSE06's and HISS's rest on an extended curve.", "DD-r²SCAN": 1.58, "HISS": 1.48}, {"member": "As_Si–Sn_Si", "note": "0 is never the stable charge. Its own record has further notes.", "DD-r²SCAN": 2.82, "HISS": 2.74, "r²SCAN": 2.26}, {"member": "Sn_Si–Zr_Si", "note": "Its own record has further notes. In Sn_Si–Zr_Si(+1), Zr has left its site. HSE06's, HISS's and r²SCAN's rest on an extended curve.", "DD-r²SCAN": 2.34, "HISS": 2.25}, {"member": "Hf_Si–Sn_Si", "note": "Its own record has further notes. In Hf_Si–Sn_Si(+1), Hf has left its site. HSE06's, HISS's and r²SCAN's rest on an extended curve.", "DD-r²SCAN": 2.31, "HISS": 2.22}]}, {"quantity": "the classical barrier to capturing an electron, in eV, where the level is in the gap and the curves give one under 2.5", "methods_and_checks": ["DFT, in supercells of 120 to 224 sites, with the screened hybrid HSE06, r²SCAN with 1/ε∞ of exact exchange (DD-r²SCAN), the middle-range hybrid HISS and plain r²SCAN. Each has its own band edges and its own curves, along the line between the two charges' minima. A small v is a vacancy. These missed their lab check: half of 16 in HSE06 were 0.12 to 2.3 eV where the measured activation energy is under 0.09, so a high one doesn't show that the real capture is slow."], "members": [{"member": "Sn_Si–v_O", "note": "+1 is never the stable charge. Its own record has further notes. HSE06's is over 2.5."}, {"member": "Sn_Si–H_i", "note": "Its own record has further notes. HSE06's is not found, as the level stops moving."}, {"member": "Sn_Si–Li_i", "note": "Its own record has further notes. HSE06's is not found, as the level stops moving."}, {"member": "B_Si–Sn_Si", "note": "Its own record has further notes. HSE06's is over 2.5."}, {"member": "N_O–Sn_Si", "note": "Its own record has further notes. HSE06's is over 2.5."}, {"member": "F_O–Sn_Si", "note": "Its own record has further notes. In F_O–Sn_Si(+1), Sn has left its site. In F_O–Sn_Si(0), Sn has left its site."}, {"member": "Sn_Si–F_i", "note": "Its own record has further notes. HSE06's rests on an extended curve."}, {"member": "Sn_Si–Na_i", "note": "Its own record has further notes. HSE06's is not found, as the level stops moving."}, {"member": "Mg_Si–Sn_Si", "note": "Its own record has further notes. In Mg_Si–Sn_Si(+1), Mg has left its site. In Mg_Si–Sn_Si(0), Mg has left its site. Its +1 is a form that was reached from a neighbouring charge, 1.53 eV (20% of the gap) under the search's, and other members may have such a form uncounted. HSE06's is over 2.5."}, {"member": "Al_Si–Sn_Si", "note": "Its own record has further notes. HSE06's is over 2.5."}, {"member": "P_Si–Sn_Si", "note": "Its own record has further notes. HSE06's is not found, as the level stops moving."}, {"member": "S_O–Sn_Si", "note": "Its own record has further notes. HSE06's is over 2.5."}, {"member": "Sn_Si–Cu_i", "note": "0 is never the stable charge. Its own record has further notes. HSE06's is not found, as the level stops moving."}, {"member": "Ga_Si–Sn_Si", "note": "Its own record has further notes. HSE06's is over 2.5. In HSE06 the carrier moves to other atoms on the way to the conduction band, and the curves follow it."}, {"member": "As_Si–Sn_Si", "note": "0 is never the stable charge. Its own record has further notes. HSE06's is not found, as the level stops moving. In HSE06 the carrier moves to other atoms on the way to the conduction band, and the curves follow it."}, {"member": "Sn_Si–Zr_Si", "note": "Its own record has further notes. In Sn_Si–Zr_Si(+1), Zr has left its site. HSE06's is over 2.5."}, {"member": "Hf_Si–Sn_Si", "note": "Its own record has further notes. In Hf_Si–Sn_Si(+1), Hf has left its site. HSE06's is over 2.5."}]}, {"quantity": "the classical barrier to capturing a hole, in eV, where the level is in the gap and the curves give one under 2.5", "methods_and_checks": ["DFT, in supercells of 120 to 224 sites, with the screened hybrid HSE06, r²SCAN with 1/ε∞ of exact exchange (DD-r²SCAN), the middle-range hybrid HISS and plain r²SCAN. Each has its own band edges and its own curves, along the line between the two charges' minima. A small v is a vacancy. These missed their lab check: half of 16 in HSE06 were 0.12 to 2.3 eV where the measured activation energy is under 0.09, so a high one doesn't show that the real capture is slow."], "members": [{"member": "Sn_Si–v_O", "note": "+1 is never the stable charge. Its own record has further notes. r²SCAN's rests on an extended curve.", "HISS": 0.01}, {"member": "Sn_Si–H_i", "note": "Its own record has further notes."}, {"member": "Sn_Si–Li_i", "note": "Its own record has further notes."}, {"member": "B_Si–Sn_Si", "note": "Its own record has further notes. HSE06's, DD-r²SCAN's and HISS's rest on an extended curve.", "DD-r²SCAN": 0.0}, {"member": "N_O–Sn_Si", "note": "Its own record has further notes. r²SCAN's rests on an extended curve.", "HISS": 0.02}, {"member": "F_O–Sn_Si", "note": "Its own record has further notes. In F_O–Sn_Si(+1), Sn has left its site. In F_O–Sn_Si(0), Sn has left its site."}, {"member": "Sn_Si–F_i", "note": "Its own record has further notes."}, {"member": "Sn_Si–Na_i", "note": "Its own record has further notes."}, {"member": "Mg_Si–Sn_Si", "note": "Its own record has further notes. In Mg_Si–Sn_Si(+1), Mg has left its site. In Mg_Si–Sn_Si(0), Mg has left its site. Its +1 is a form that was reached from a neighbouring charge, 1.53 eV (20% of the gap) under the search's, and other members may have such a form uncounted. HSE06's, DD-r²SCAN's, HISS's and r²SCAN's rest on an extended curve.", "HISS": 0.0, "r²SCAN": 0.05}, {"member": "Al_Si–Sn_Si", "note": "Its own record has further notes. HSE06's, DD-r²SCAN's and HISS's rest on an extended curve.", "DD-r²SCAN": 0.04, "HISS": 0.09}, {"member": "P_Si–Sn_Si", "note": "Its own record has further notes."}, {"member": "S_O–Sn_Si", "note": "Its own record has further notes. r²SCAN's rests on an extended curve.", "r²SCAN": 0.02}, {"member": "Sn_Si–Cu_i", "note": "0 is never the stable charge. Its own record has further notes. HSE06's is over 2.5."}, {"member": "Ga_Si–Sn_Si", "note": "Its own record has further notes. HSE06's, DD-r²SCAN's and HISS's rest on an extended curve.", "DD-r²SCAN": 0.03, "HISS": 0.09}, {"member": "As_Si–Sn_Si", "note": "0 is never the stable charge. Its own record has further notes.", "DD-r²SCAN": 1.48, "HISS": 0.64, "r²SCAN": 0.07}, {"member": "Sn_Si–Zr_Si", "note": "Its own record has further notes. In Sn_Si–Zr_Si(+1), Zr has left its site. HSE06's and DD-r²SCAN's rest on an extended curve.", "DD-r²SCAN": 0.01}, {"member": "Hf_Si–Sn_Si", "note": "Its own record has further notes. In Hf_Si–Sn_Si(+1), Hf has left its site. HSE06's and DD-r²SCAN's rest on an extended curve.", "DD-r²SCAN": 0.01}]}]}